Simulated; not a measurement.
{"material": "amorphous SiO₂/largely crystalline HfO₂ with an oxide layer of 75% P and 25% Ti", "family": "dipole layers between amorphous silica and largely crystalline hafnia", "design": {"dopant": "P", "codopant": "Ti", "share": 25}, "added_cations_1e14_per_cm2": {"P": 5.44, "Ti": 1.81}, "method": "Learned potentials made this structure. NEP89 quenched the two films, and PET-MAD relaxed them, and then, with every mass set to 25 u, melted the middle of the stack at 5000 K, held it at 3200 K for 4.5 ps, cooled it to 1400 K in 9 ps and then to 100 K, and relaxed it. r²SCAN at 500 eV (PAW, Γ point, dipole correction) then relaxed it for up to 12 steps, towards 0.12 eV/Å. Atoms tagged 0 stayed where the potentials put them, and those tagged 2 moved as one body. The undoped stacks' and crystalline oxides' values were calculated beforehand in the DFT code, with the same PAW files. A threshold shift is the vacuum step of a blank, which is the same stack with a layer of HfO₂, less this stack's. Each film's order is measured by the strongest Bragg peak of its outermost 12 cations, which is 1 in a perfect crystal. With only that many atoms, even a glass has a sizeable peak by chance. They are mostly atoms that are held during the melt, so either film can be less ordered nearer the layer. A cell counts only if a chain of bonds to oxygen joins the silica to the hafnia. By our own rule, a bond is within 1.25 times the sum of two covalent radii, or 3.1 Å for Ag, Cd, Hg, Tl, Pb, Bi and Po. This test wasn't applied to the blank's cells, or to those of the check against measurements. In trials with P alone, no chain of bonds joined the silica to the hafnia in 3 of 16 cells. The shift of such a cell is that of two separate faces with the oxide between them, and not of a bonded gate stack.", "check_against_measurements": "This method missed its check: for six elements, differences between mean shifts were 0.32 V off, where 0.25 was allowed and predicting no change gives 0.44. That supports a large change's direction, and not its size. The other quantities are unchecked. No measured shift was compared for P. Measured with Ti alone, in other stacks: about +0.25 V for 1 nm of its oxide (Maeng et al., Applied Physics Letters 96, 082905, 2010).", "limits": "There is no silicon channel, gate metal or fixed charge, and the layer was put at the interface by hand. The potentials have no explicit long-range electrostatics. PET-MAD's energies favour large dipoles more than r²SCAN's do, so it probably exaggerates differences between layers. The slab's free faces can set its gap. The melt's height is fixed by an assumed volume for each oxide, which the added thickness mostly repeats.", "zero_of_the_shifts": "The blank only adds HfO₂ to HfO₂, which should shift nothing, yet its vacuum step lies 0.26 ± 0.05 V from that of the stack with no layer, for an unknown cause. So the zero of these shifts is unsure by about that much, and those from the blank were mostly more negative than the measured ones.", "threshold_shift_of_all_cells_V": {"mean": -0.419, "standard_error": 0.09, "cells": 112, "mean_from_the_stack_with_no_layer": -0.178}, "r2SCAN": {"vacuum_step_hafnia_less_silica_eV": -3.325, "slab_gap_eV": 0.352, "highest_filled_state_shares": {"O": 0.93, "Si": 0.06, "Hf": 0.0, "P": 0.0, "Ti": 0.0}, "lowest_empty_state_shares": {"O": 0.21, "Si": 0.01, "Hf": 0.02, "P": 0.01, "Ti": 0.76}, "threshold_shift_V": 1.699, "largest_force_left_eV_per_angstrom": 0.051, "dopants": {"P": {"effective_coordination_number": 3.89, "oxygen_bond_angstrom": 1.535, "share_of_its_oxygens_on_Si": 0.1, "share_of_its_oxygens_on_Hf": 0.62}, "Ti": {"effective_coordination_number": 4.0, "oxygen_bond_angstrom": 1.841, "share_of_its_oxygens_on_Si": 0.25, "share_of_its_oxygens_on_Hf": 0.5}}, "strongest_Bragg_peak_of_the_outermost": {"Hf": 1.0, "Si": 0.58}, "fewest_bonds_to_cut_to_part_the_films": 7, "Si_O_Si_bridges": 43, "oxygens_on_one_Si": 10, "O_O_bonds": 0}, "structure_from_the_learned_potentials": {"cell_angstrom": [10.5, 10.5, 30.0], "elements": "O Si O O O O O O O O O O O Si Si Si O O Si Si O O O O Si Si O Si Si O Si O Si O O O O Si O Si Si O O O Si O O O O O Si O O O O O O O Si O Si O Si O O Si Si Si Si O O O O Hf O O O Hf O O O Hf O O Hf O O Hf Hf O O Hf O O O O Hf O O O O Hf Hf O Hf O Hf Hf O Hf O O O Hf O O Hf O O Hf O O O Hf Hf O Hf O O O O Hf Hf O O Hf O O O O O Hf O O P P O P O O O O O O O O Ti O O O O O O O Ti P P O O P O", "tags": "100110001110111100110010000011100110110001111101011010011110000111001100121121222111221122211111122121222221211212221121221121112212211221112221111111111111111111111111111", "positions_angstrom": [[1.612, 8.404, 13.839], [8.002, 7.991, 6.012], [7.133, 3.147, 7.383], [7.841, 6.646, 9.5], [0.861, 5.577, 10.252], [8.863, 3.274, 5.475], [6.727, 7.056, 5.625], [1.797, 2.548, 8.462], [7.581, 6.174, 12.772], [3.103, 8.76, 17.987], [3.198, 6.357, 10.891], [3.029, 1.208, 6.548], [8.77, 0.33, 11.015], [7.311, 10.149, 11.099], [8.142, 4.662, 12.703], [2.905, 4.251, 13.188], [7.755, 9.486, 5.35], [6.931, 1.698, 5.126], [4.6, 5.939, 11.481], [1.097, 9.751, 13.124], [6.109, 5.636, 7.758], [7.339, 0.576, 7.486], [0.035, 3.04, 10.368], [2.779, 5.827, 8.364], [5.842, 5.8, 6.171], [6.678, 1.872, 8.253], [9.803, 2.257, 7.931], [6.895, 0.259, 5.928], [4.977, 9.271, 9.451], [1.718, 3.91, 12.15], [0.463, 4.354, 11.209], [10.271, 7.116, 8.143], [10.006, 3.238, 6.612], [7.342, 8.745, 11.903], [4.729, 2.403, 11.322], [5.298, 10.439, 5.93], [5.687, 5.428, 10.379], [6.349, 2.376, 11.251], [10.113, 4.796, 7.058], [2.876, 5.554, 6.764], [8.895, 7.682, 8.801], [6.995, 2.26, 9.777], [7.171, 3.545, 12.027], [4.202, 9.767, 10.8], [6.727, 7.556, 12.813], [8.033, 2.829, 16.512], [8.03, 8.326, 7.597], [4.309, 4.776, 12.558], [1.516, 6.285, 6.179], [2.228, 0.354, 12.814], [10.098, 10.013, 10.509], [4.183, 9.732, 8.096], [6.491, 0.832, 11.91], [0.881, 2.665, 5.963], [4.234, 6.1, 6.04], [9.364, 8.788, 9.807], [1.795, 8.091, 9.542], [0.383, 9.392, 11.747], [2.099, 6.559, 9.691], [3.01, 3.944, 6.57], [10.464, 6.344, 6.719], [6.355, 4.455, 5.356], [4.367, 0.51, 7.133], [9.636, 4.681, 12.127], [0.459, 0.545, 9.62], [6.255, 6.375, 9.18], [2.219, 2.569, 6.882], [7.271, 3.165, 5.77], [0.39, 2.086, 9.126], [5.312, 7.698, 9.268], [9.401, 7.14, 5.713], [5.075, 1.674, 8.036], [3.812, 4.722, 20.813], [9.146, 10.097, 24.446], [6.482, 9.928, 9.715], [5.765, 6.108, 19.441], [5.646, 8.633, 23.053], [8.904, 5.932, 20.725], [2.146, 0.856, 22.866], [2.146, 3.381, 23.054], [7.396, 0.89, 24.822], [2.645, 7.189, 14.969], [8.685, 1.016, 18.814], [1.628, 7.171, 16.707], [7.395, 7.515, 23.342], [3.894, 6.141, 24.814], [1.979, 3.415, 19.974], [5.759, 1.162, 20.63], [2.146, 10.098, 24.447], [3.897, 8.949, 24.874], [9.144, 0.85, 22.863], [5.76, 8.378, 20.438], [7.358, 7.311, 21.248], [5.358, 4.049, 15.544], [7.696, 4.548, 21.074], [1.624, 9.806, 20.413], [8.864, 0.65, 20.75], [3.896, 0.891, 24.817], [2.146, 8.631, 23.055], [8.228, 6.215, 18.724], [5.646, 6.107, 22.861], [1.954, 5.474, 20.758], [3.896, 2.266, 23.347], [9.146, 3.376, 23.058], [5.646, 4.85, 24.443], [7.393, 3.7, 24.872], [3.894, 7.517, 23.344], [3.835, 3.283, 19.247], [7.395, 8.949, 24.869], [4.029, 0.696, 12.114], [4.188, 7.513, 21.265], [0.397, 3.698, 24.872], [7.478, 1.982, 21.294], [5.647, 10.099, 24.446], [9.147, 8.628, 23.054], [0.393, 6.139, 24.822], [5.786, 4.974, 21.11], [0.091, 4.968, 20.707], [9.149, 6.1, 22.862], [2.002, 1.338, 20.632], [2.14, 6.105, 22.864], [3.896, 3.7, 24.872], [0.583, 1.147, 16.116], [7.512, 1.009, 17.333], [0.395, 7.511, 23.348], [5.656, 3.237, 20.053], [4.262, 0.063, 17.884], [0.64, 7.498, 21.061], [0.396, 8.947, 24.874], [7.395, 6.142, 24.814], [4.126, 1.542, 16.376], [2.145, 4.849, 24.446], [7.395, 2.263, 23.348], [4.871, 0.47, 13.952], [3.871, 1.904, 21.23], [0.396, 2.263, 23.346], [5.646, 3.383, 23.052], [2.38, 6.517, 19.023], [0.706, 8.29, 18.667], [0.154, 1.714, 21.153], [5.648, 0.857, 22.865], [9.146, 4.848, 24.446], [0.394, 0.888, 24.818], [4.674, 9.995, 19.817], [4.997, 5.124, 16.538], [6.793, 6.562, 18.371], [2.379, 5.41, 14.184], [0.55, 8.77, 20.174], [8.162, 4.188, 14.323], [9.286, 2.023, 14.468], [3.373, 2.844, 13.911], [4.23, 4.498, 17.702], [6.513, 8.059, 18.376], [3.013, 1.387, 18.794], [5.226, 7.202, 12.315], [9.646, 9.278, 20.288], [5.478, 9.482, 14.968], [5.984, 10.125, 16.61], [7.041, 10.023, 20.772], [6.599, 8.214, 14.292], [6.41, 5.738, 17.078], [6.74, 2.068, 14.584], [4.282, 6.304, 15.976], [8.733, 0.106, 15.94], [4.752, 2.243, 14.936], [8.016, 2.802, 14.977], [2.06, 7.668, 18.076], [3.941, 8.748, 15.244], [10.351, 10.341, 14.052], [9.976, 0.733, 15.259], [5.833, 1.298, 18.5]]}, "structure_after_r2SCAN": {"cell_angstrom": [10.5, 10.5, 30.0], "elements": "O Si O O O O O O O O O O O Si Si Si O O Si Si O O O O Si Si O Si Si O Si O Si O O O O Si O Si Si O O O Si O O O O O Si O O O O O O O Si O Si O Si O O Si Si Si Si O O O O Hf O O O Hf O O O Hf O O Hf O O Hf Hf O O Hf O O O O Hf O O O O Hf Hf O Hf O Hf Hf O Hf O O O Hf O O Hf O O Hf O O O Hf Hf O Hf O O O O Hf Hf O O Hf O O O O O Hf O O P P O P O O O O O O O O Ti O O O O O O O Ti P P O O P O", "tags": "100110001110111100110010000011100110110001111101011010011110000111001100121121222111221122211111122121222221211212221121221121112212211221112221111111111111111111111111111", "positions_angstrom": [[1.752, 8.432, 13.871], [8.002, 7.991, 6.012], [7.133, 3.147, 7.383], [7.841, 6.648, 9.503], [0.901, 5.555, 10.278], [8.863, 3.274, 5.475], [6.727, 7.056, 5.625], [1.797, 2.548, 8.462], [7.615, 6.144, 12.818], [3.261, 8.767, 18.111], [3.23, 6.272, 10.902], [3.029, 1.208, 6.548], [8.783, 0.295, 11.011], [7.331, 10.105, 11.072], [8.19, 4.633, 12.722], [2.957, 4.271, 13.244], [7.755, 9.486, 5.35], [6.931, 1.698, 5.126], [4.626, 5.897, 11.496], [1.188, 9.771, 13.158], [6.109, 5.636, 7.758], [7.339, 0.576, 7.486], [0.105, 3.001, 10.41], [2.779, 5.827, 8.364], [5.842, 5.8, 6.171], [6.678, 1.872, 8.253], [9.803, 2.257, 7.931], [6.895, 0.259, 5.928], [4.969, 9.24, 9.441], [1.745, 3.917, 12.242], [0.519, 4.337, 11.229], [10.271, 7.116, 8.143], [10.006, 3.238, 6.612], [7.341, 8.702, 11.889], [4.765, 2.39, 11.384], [5.298, 10.439, 5.93], [5.736, 5.41, 10.406], [6.385, 2.352, 11.267], [10.113, 4.796, 7.058], [2.876, 5.554, 6.764], [8.895, 7.682, 8.801], [6.997, 2.249, 9.785], [7.213, 3.499, 12.077], [4.239, 9.737, 10.822], [6.752, 7.524, 12.822], [8.159, 2.844, 16.577], [8.03, 8.326, 7.597], [4.371, 4.735, 12.596], [1.516, 6.285, 6.179], [2.325, 0.367, 12.854], [10.135, 9.982, 10.519], [4.183, 9.732, 8.096], [6.514, 0.794, 11.908], [0.881, 2.665, 5.963], [4.234, 6.1, 6.04], [9.377, 8.749, 9.852], [1.844, 8.106, 9.63], [0.384, 9.451, 11.827], [2.124, 6.591, 9.705], [3.01, 3.944, 6.57], [10.464, 6.344, 6.719], [6.355, 4.455, 5.356], [4.367, 0.51, 7.133], [9.675, 4.649, 12.145], [0.455, 0.526, 9.608], [6.263, 6.358, 9.185], [2.219, 2.569, 6.882], [7.271, 3.165, 5.77], [0.396, 2.073, 9.125], [5.307, 7.671, 9.282], [9.401, 7.14, 5.713], [5.075, 1.674, 8.036], [3.951, 4.722, 20.933], [9.292, 10.083, 24.584], [6.483, 9.901, 9.702], [5.911, 6.087, 19.59], [5.791, 8.62, 23.191], [9.036, 5.925, 20.847], [2.291, 0.842, 23.004], [2.292, 3.368, 23.193], [7.542, 0.876, 24.96], [2.778, 7.233, 15.008], [8.794, 1.029, 18.936], [1.78, 7.233, 16.775], [7.54, 7.501, 23.481], [4.04, 6.127, 24.952], [2.119, 3.437, 20.084], [5.894, 1.159, 20.726], [2.292, 10.085, 24.586], [4.043, 8.935, 25.012], [9.29, 0.837, 23.001], [5.902, 8.38, 20.565], [7.514, 7.304, 21.392], [5.494, 4.038, 15.659], [7.845, 4.54, 21.221], [1.793, 9.851, 20.509], [9.006, 0.668, 20.86], [4.042, 0.877, 24.956], [2.292, 8.618, 23.194], [8.35, 6.198, 18.855], [5.792, 6.094, 22.999], [2.118, 5.525, 20.862], [4.041, 2.252, 23.485], [9.291, 3.363, 23.196], [5.792, 4.836, 24.581], [7.538, 3.687, 25.011], [4.04, 7.503, 23.483], [3.97, 3.308, 19.323], [7.54, 8.935, 25.008], [4.127, 0.655, 12.126], [4.326, 7.506, 21.404], [0.543, 3.684, 25.011], [7.61, 1.977, 21.432], [5.792, 10.086, 24.584], [9.293, 8.614, 23.193], [0.539, 6.125, 24.961], [5.923, 4.938, 21.249], [0.256, 5.021, 20.883], [9.295, 6.086, 23.0], [2.155, 1.388, 20.737], [2.286, 6.091, 23.002], [4.042, 3.686, 25.01], [0.713, 1.218, 16.228], [7.653, 1.031, 17.416], [0.541, 7.498, 23.486], [5.786, 3.237, 20.157], [4.43, 0.066, 17.958], [0.856, 7.542, 21.185], [0.542, 8.934, 25.012], [7.541, 6.128, 24.952], [4.253, 1.543, 16.476], [2.291, 4.835, 24.584], [7.54, 2.25, 23.486], [4.945, 0.485, 14.017], [4.019, 1.904, 21.379], [0.542, 2.249, 23.485], [5.791, 3.369, 23.19], [2.511, 6.515, 19.092], [0.862, 8.313, 18.784], [0.3, 1.713, 21.296], [5.794, 0.843, 23.004], [9.292, 4.834, 24.584], [0.539, 0.874, 24.956], [4.843, 9.981, 19.924], [5.121, 5.137, 16.616], [6.916, 6.549, 18.501], [2.486, 5.464, 14.239], [0.731, 8.802, 20.287], [8.24, 4.156, 14.353], [9.404, 2.013, 14.549], [3.43, 2.901, 14.058], [4.354, 4.542, 17.801], [6.635, 8.046, 18.515], [3.206, 1.404, 18.928], [5.241, 7.153, 12.373], [9.826, 9.3, 20.431], [5.605, 9.523, 15.035], [6.138, 10.137, 16.709], [7.19, 10.021, 20.92], [6.644, 8.231, 14.294], [6.529, 5.747, 17.2], [6.853, 2.021, 14.689], [4.421, 6.316, 16.034], [8.895, 0.127, 16.07], [4.83, 2.242, 14.994], [8.125, 2.786, 15.037], [2.206, 7.686, 18.158], [4.069, 8.797, 15.382], [10.512, 10.343, 14.192], [10.127, 0.76, 15.365], [5.978, 1.296, 18.614]]}, "notes_on_the_results": {"note": "This is one small cell. Its step scatters from cell to cell by 0.6 to 1.2 V, depending on the layer, so only the mean of many is a prediction. A state's shares are as the DFT code divides it among the atoms, and another division would give other shares. In 32 of the 112 cells in the mean, cutting 3 bonds or fewer would part the two films. The other 80 have a mean shift of −0.44 ± 0.11 V."}, "run_times": ["melt and quench of 2 cells with the learned potential PET-MAD, 64 runs (171 atoms): 2,286 to 6,537 s each on 4 vCPUs (AMD EPYC, Intel Xeon).", "r²SCAN relaxation, 127 runs (171 atoms): 95 to 1,172 s each on 16 vCPUs (AMD EPYC, Intel Xeon).", "HSE06 single point, 3 runs (171 atoms): 509 to 821 s each on 16 vCPUs (AMD EPYC, Intel Xeon)."]}